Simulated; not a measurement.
{"formula": "MnRhCuAu", "space_group": "I-4m2", "property": "magnetocrystalline anisotropy and orbital moments", "method": {"name": "r²SCAN with spin–orbit coupling, in the projected form, by second variation, summed by tetrahedra, without the spins' canting", "program": "dft", "known_error": "On 20 ferromagnetic metals in our tests, given their measured structures and orders, it had the measured easy direction for 16 and the anisotropy constant within a factor of two for 10, but another order can reverse its sign. r²SCAN has no unique form for spins that can tilt. On 60 random magnets with small cells, in the DFT code but with smearing, older PAW data and coarser k-meshes, the spin–orbit part in its multicollinear form, which we trust less, differed from the projected form's by a median of 21%, and had the other sign for 6."}, "notes": ["These values belong to the calculated collinear order, which may well not be the real one, and another order would have others.", "The remaining notes are on the crystal's structure and ground state.", "r²SCAN can give a metal moments that are too large, or that the real one lacks, and can choose the wrong order."], "caution": "Some of these results are doubtful; see the notes after them.", "structure": {"cell": {"a": 3.985, "c": 7.191}, "sites": [["Mn", "2a", 0, 0, 0], ["Rh", "2c", 0, 0.5, 0.25], ["Cu", "2b", 0, 0, 0.5], ["Au", "2d", 0, 0.5, 0.75]], "relaxed_in": "r²SCAN", "starting_structure": "a calculated one from the Open Quantum Materials Database"}, "values": {"anisotropy_constant_MJ_per_m3": -0.61, "anisotropy_energy_meV_per_magnetic_atom": -0.22, "easy_plane_at_right_angles_to": "c", "direction_is_clear_of_the_k_point_error": true, "orbital_moments_μB": {"spins along c": {"Mn": 0.015, "Rh": -0.021, "Cu": 0.003, "Au": 0.031}, "spins along a": {"Mn": 0.011, "Rh": 0.005, "Cu": 0.003, "Au": 0.026}}}, "ground_state": {"method": "r²SCAN", "program": "dft", "energy_above_hull_meV_per_atom": 34, "magnetic_order": "antiferromagnetic"}, "notes_on_the_results": {"notes": ["In the calculated order, spins are parallel out to 4.56 Å, and opposed in all of the Mn–Mn pairs at 4.58 Å and in none at 5.64 Å. The real crystal's pattern can be another.", "Spin–orbit coupling is added to the collinear state by second variation. In r²SCAN the spin moments within atomic spheres are Mn ±4.01; Rh ±0.27 and 0.00; Cu ±0.04; Au ±0.10 and 0.00 μB.", "The spins lie in the plane at right angles to c. Along c they cost 0.218 meV per magnetic atom more, so K = −0.61 MJ/m³, to within about 0.08 from the k-points and how they are summed.", "In meV per magnetic atom, the energy along a less that along c is made of −0.091 from spin–orbit coupling in second variation with smearing, −0.023 from removing the smearing and −0.103 from the dipolar fields between the atoms (without a sample's shape). Half the change in each element's spin–orbit energy is Mn −0.270, Rh +0.438, Cu −0.028, Au −0.274. That splits what two elements cause together equally between them, and would add up to the first part if second order were exact.", "Orbital moments are means over a site's atoms, projected on orthogonalised (Löwdin) atomic orbitals, in second variation, and positive where parallel to the atom's spin.", "The elements' parts nearly cancel, so second variation may be far off a self-consistent result.", "The dipolar part is summed over the spin density of the run without spin–orbit coupling. It leaves out each atom's field on itself, taking an atom to be all the points that lie nearest to it. With touching spheres as the atoms, it would be −0.104 meV per magnetic atom, in place of −0.103.", "In its projected form, r²SCAN sees the spin density only along the direction that is being tested, so a tilt of the spins away from that direction has no exchange field. Symmetry lets the spins cant when they lie along some of these directions. The projected form leaves out the energy of that canting, which can exceed the whole anisotropy, and reverse its sign.", "The finest k-mesh has 1,600 points. The directions' energies are summed on it by tetrahedra, which have no smearing but converge more slowly with the k-mesh. The density, the spin and orbital moments and the elements' shares have a Gaussian smearing of 0.1 eV. The PAW data and the cutoff, of 528 eV, are the defaults of the DFT code.", "The anisotropy is for 0 K, and includes the dipolar energy. We haven't tested the orbital moments against measurements. The anisotropy belongs to the distorted crystal, and can be quite different in space group F-43m, with which the relaxation began.", "The remaining notes are on the crystal's structure and ground state.", "The crystal's relaxation began in space group F-43m with 4 atoms in the primitive cell, and didn't keep that symmetry.", "Against the structure on which the magnetic orders were first compared, the lowest one's relaxation strains the crystal by up to 16.3%."]}, "run_times": {"this_property": ["r²SCAN single point (16 atoms, 200 k-points, spin-polarised): 28 s on 8 vCPUs (Intel Xeon).", "NumPy and SciPy, dipolar sum over the spin density: 6 s on 8 vCPUs (Intel Xeon).", "r²SCAN single point with force-theorem magnetic anisotropy, continued from the converged state (16 atoms, 200 k-points, 1,600-point k-mesh for the non-self-consistent bands, spin-polarised): 7.0 min on 8 vCPUs (Intel Xeon).", "Together these used 61 vCPU-minutes."]}}